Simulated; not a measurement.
{"material": "amorphous Si₀.₇Ga₀.₃O₁.₈₅ on GaN", "family": "amorphous insulators on GaN and silicon carbide", "design": {"channel": "GaN", "host": "Si", "guest": "Ga", "share": 0.3, "nitrogen": 0}, "what": "one periodic stack of amorphous Si₀.₇Ga₀.₃O₁.₈₅ and GaN(0001), with two interfaces", "formula": "Ga132H18N120O83Si28", "method": "Quenched from the melt with the learned potential PET-MAD, and partly relaxed in r²SCAN with the channel's inner planes held. The barriers use this stack's line-up, HSE06 edges for the channel, and dielectric-dependent PBE0 edges for the vibrating glass. The channel is two mirrored halves, whose backs are capped with hydrogen and face each other across a gap.", "check_against_measurements": {"summary": "Barriers for holes were compared with 18 photoemission values from three groups, mostly of simple oxides on GaN. A change of insulator within one group's values was 0.63 eV off, against 1.03 eV for predicting no change, but among the metal oxides alone it was hardly better than predicting no change. Barriers for electrons failed the same check (1.6 eV off, no better than no change), and oxynitrides, the interface's own dipole and the other properties are unchecked.", "properties": {"barrier for holes": {"bar": "missed, with an error in a change of 0.63 eV, where 0.5 was allowed and predicting no change gives 1.03", "least_change_taken_as_resolved": "0.65 eV"}}, "failed": {"barrier for electrons": "an error in a change of 1.63 eV, against a bar of 0.50 and 1.60 for predicting no change"}}, "known_limit": "Against 12 measured cases on GaN and SiC, ten of this method's conduction edges were within about 0.8 eV, as often high as low. MgO's was about 3 eV too low, and that of an oxide of Al and Ti 1.5 eV too high. So a change in the barrier for electrons between insulators was no better than predicting none.", "caveats": ["By our own rule, a cell is partly crystallised if its cations' strongest Bragg peak is over half a perfect crystal's. Glassy ones have 0.15 to 0.4 of it, and some lie between.", "The hybrid's gaps of these glasses can miss those of real films by about 2 eV either way. Silica's is 9.9 eV against a measured 8.9 (Afanas'ev and Stesmans, 2000), and MgO's barriers on GaN are 2.3 eV for holes and 0.1 for electrons, against a measured 1.2 and 2.8 (Supardan and colleagues, 2019)."], "against_photoemission": "This very pair wasn't compared. In the check's SiO₂ on GaN, the barrier for holes is within 0.1 eV of the median of 2 series of measurements (whose values span 1.2 eV). This design may miss by another amount.", "quench_ps": 13.8, "partly_crystallised": false, "strongest_bragg_peak_of_the_cations": 0.298, "barriers_ev": {"electrons": 2.619, "holes": 2.282}, "r2scan_gap_at_one_k_point_ev": 1.878, "largest_force_left_ev_angstrom": 0.109, "structure_from_learned_potential": {"lattice_angstrom": [[9.567, 5.524, 0.0], [-9.567, 5.524, 0.0], [0.0, 0.0, 45.884]], "sites_fractional": [["Ga", 0.9959, 0.4876, 0.6112], ["Ga", 0.1713, 0.8326, 0.6072], ["Ga", 0.0073, 0.9988, 0.6109], ["Ga", 0.1612, 0.322, 0.6115], ["Ga", 0.338, 0.6686, 0.6119], ["Ga", 0.3357, 0.161, 0.6106], ["Ga", 0.5035, 0.5074, 0.6137], ["Ga", 0.6744, 0.8426, 0.6109], ["Ga", 0.5057, 0.0096, 0.6116], ["Ga", 0.6707, 0.3349, 0.6061], ["Ga", 0.8382, 0.6728, 0.6131], ["Ga", 0.8388, 0.1742, 0.6118], ["N", 0.1656, 0.6573, 0.5981], ["N", 0.3373, 1.0, 0.595], ["N", 0.1703, 0.1637, 0.5963], ["N", 0.3314, 0.4957, 0.5994], ["N", 0.5054, 0.8397, 0.5984], ["N", 0.503, 0.3383, 0.5997], ["N", 0.6702, 0.672, 0.5984], ["N", 0.8417, 0.0028, 0.5978], ["N", 0.672, 0.1723, 0.5957], ["N", 0.8361, 0.5051, 0.598], ["N", 0.0029, 0.8329, 0.5967], ["N", 0.0033, 0.3296, 0.5953], ["Ga", 0.1665, 0.6642, 0.555], ["Ga", 0.3343, 0.0007, 0.5538], ["Ga", 0.1665, 0.1661, 0.5545], ["Ga", 0.3324, 0.4987, 0.5558], ["Ga", 0.5009, 0.8347, 0.5552], ["Ga", 0.4992, 0.3342, 0.5551], ["Ga", 0.6673, 0.6674, 0.5555], ["Ga", 0.8348, 0.0006, 0.5551], ["Ga", 0.6674, 0.1663, 0.5539], ["Ga", 0.835, 0.5021, 0.5547], ["Ga", 0.9998, 0.8337, 0.5545], ["Ga", 0.0002, 0.3323, 0.5541], ["N", 0.0, 0.5, 0.5409], ["N", 0.1667, 0.8333, 0.5409], ["N", 0.0, 0.0, 0.5409], ["N", 0.1667, 0.3333, 0.5409], ["N", 0.3333, 0.6667, 0.5409], ["N", 0.3333, 0.1667, 0.5409], ["N", 0.5, 0.5, 0.5409], ["N", 0.6667, 0.8333, 0.5409], ["N", 0.5, 0.0, 0.5409], ["N", 0.6667, 0.3333, 0.5409], ["N", 0.8333, 0.6667, 0.5409], ["N", 0.8333, 0.1667, 0.5409], ["Ga", 0.0, 0.5, 0.4983], ["Ga", 0.1667, 0.8333, 0.4983], ["Ga", 0.0, 0.0, 0.4983], ["Ga", 0.1667, 0.3333, 0.4983], ["Ga", 0.3333, 0.6667, 0.4983], ["Ga", 0.3333, 0.1667, 0.4983], ["Ga", 0.5, 0.5, 0.4983], ["Ga", 0.6667, 0.8333, 0.4983], ["Ga", 0.5, 0.0, 0.4983], ["Ga", 0.6667, 0.3333, 0.4983], ["Ga", 0.8333, 0.6667, 0.4983], ["Ga", 0.8333, 0.1667, 0.4983], ["N", 0.1667, 0.6667, 0.4843], ["N", 0.3333, 1.0, 0.4843], ["N", 0.1667, 0.1667, 0.4843], ["N", 0.3333, 0.5, 0.4843], ["N", 0.5, 0.8333, 0.4843], ["N", 0.5, 0.3333, 0.4843], ["N", 0.6667, 0.6667, 0.4843], ["N", 0.8333, 1.0, 0.4843], ["N", 0.6667, 0.1667, 0.4843], ["N", 0.8333, 0.5, 0.4843], ["N", 0.0, 0.8333, 0.4843], ["N", 1.0, 0.3333, 0.4843], ["Ga", 0.1667, 0.6667, 0.4417], ["Ga", 0.3333, 1.0, 0.4417], ["Ga", 0.1667, 0.1667, 0.4417], ["Ga", 0.3333, 0.5, 0.4417], ["Ga", 0.5, 0.8333, 0.4417], ["Ga", 0.5, 0.3333, 0.4417], ["Ga", 0.6667, 0.6667, 0.4417], ["Ga", 0.8333, 1.0, 0.4417], ["Ga", 0.6667, 0.1667, 0.4417], ["Ga", 0.8333, 0.5, 0.4417], ["Ga", 0.0, 0.8333, 0.4417], ["Ga", 1.0, 0.3333, 0.4417], ["N", 0.0, 0.5, 0.4277], ["N", 0.1667, 0.8333, 0.4277], ["N", 0.0, 0.0, 0.4277], ["N", 0.1667, 0.3333, 0.4277], ["N", 0.3333, 0.6667, 0.4277], ["N", 0.3333, 0.1667, 0.4277], ["N", 0.5, 0.5, 0.4277], ["N", 0.6667, 0.8333, 0.4277], ["N", 0.5, 0.0, 0.4277], ["N", 0.6667, 0.3333, 0.4277], ["N", 0.8333, 0.6667, 0.4277], ["N", 0.8333, 0.1667, 0.4277], ["Ga", 0.0, 0.5, 0.3851], ["Ga", 0.1667, 0.8333, 0.3851], ["Ga", 0.0, 0.0, 0.3851], ["Ga", 0.1667, 0.3333, 0.3851], ["Ga", 0.3333, 0.6667, 0.3851], ["Ga", 0.3333, 0.1667, 0.3851], ["Ga", 0.5, 0.5, 0.3851], ["Ga", 0.6667, 0.8333, 0.3851], ["Ga", 0.5, 0.0, 0.3851], ["Ga", 0.6667, 0.3333, 0.3851], ["Ga", 0.8333, 0.6667, 0.3851], ["Ga", 0.8333, 0.1667, 0.3851], ["N", 0.1667, 0.6667, 0.3711], ["N", 0.3333, 1.0, 0.3711], ["N", 0.1667, 0.1667, 0.3711], ["N", 0.3333, 0.5, 0.3711], ["N", 0.5, 0.8333, 0.3711], ["N", 0.5, 0.3333, 0.3711], ["N", 0.6667, 0.6667, 0.3711], ["N", 0.8333, 1.0, 0.3711], ["N", 0.6667, 0.1667, 0.3711], ["N", 0.8333, 0.5, 0.3711], ["N", 0.0, 0.8333, 0.3711], ["N", 1.0, 0.3333, 0.3711], ["H", 0.3333, 1.0, 0.3489], ["H", 0.1667, 0.1667, 0.3489], ["H", 0.3333, 0.5, 0.3489], ["H", 0.5, 0.8333, 0.3489], ["H", 0.6667, 0.6667, 0.3489], ["H", 0.6667, 0.1667, 0.3489], ["H", 0.8333, 0.5, 0.3489], ["H", 0.0, 0.8333, 0.3489], ["H", 1.0, 0.3333, 0.3489], ["Ga", 0.9903, 0.491, 0.9988], ["Ga", 0.1666, 0.8278, 0.9986], ["Ga", 0.0039, 0.9968, 0.0005], ["Ga", 0.1599, 0.3246, 0.0024], ["Ga", 0.3207, 0.65, 0.9987], ["Ga", 0.336, 0.1649, 0.0007], ["Ga", 0.4974, 0.4981, 0.9993], ["Ga", 0.6552, 0.8357, 0.9966], ["Ga", 0.5014, 0.9973, 0.0002], ["Ga", 0.668, 0.3365, 0.0014], ["Ga", 0.8337, 0.6685, 0.0011], ["Ga", 0.8143, 0.1476, 0.0006], ["N", 0.1593, 0.6601, 0.013], ["N", 0.3311, 0.9944, 0.0135], ["N", 0.1681, 0.1625, 0.0142], ["N", 0.3284, 0.4911, 0.0148], ["N", 0.4851, 0.8215, 0.0135], ["N", 0.4999, 0.3337, 0.0141], ["N", 0.6643, 0.6704, 0.0124], ["N", 0.8348, 0.9923, 0.0132], ["N", 0.6607, 0.1661, 0.015], ["N", 0.8336, 0.5026, 0.0149], ["N", 0.0055, 0.8338, 0.0146], ["N", 0.9871, 0.3204, 0.0138], ["Ga", 0.166, 0.6662, 0.0558], ["Ga", 0.3328, 0.9985, 0.0562], ["Ga", 0.167, 0.166, 0.0568], ["Ga", 0.3335, 0.4997, 0.0567], ["Ga", 0.4979, 0.8312, 0.0559], ["Ga", 0.5003, 0.334, 0.0565], ["Ga", 0.6663, 0.6679, 0.0555], ["Ga", 0.8334, 0.9984, 0.0561], ["Ga", 0.666, 0.1668, 0.0571], ["Ga", 0.8343, 0.5008, 0.0568], ["Ga", 0.0015, 0.8336, 0.0567], ["Ga", 0.9977, 0.3318, 0.0563], ["N", 0.0, 0.5, 0.0706], ["N", 0.1667, 0.8333, 0.0706], ["N", 0.0, 0.0, 0.0706], ["N", 0.1667, 0.3333, 0.0706], ["N", 0.3333, 0.6667, 0.0706], ["N", 0.3333, 0.1667, 0.0706], ["N", 0.5, 0.5, 0.0706], ["N", 0.6667, 0.8333, 0.0706], ["N", 0.5, 0.0, 0.0706], ["N", 0.6667, 0.3333, 0.0706], ["N", 0.8333, 0.6667, 0.0706], ["N", 0.8333, 0.1667, 0.0706], ["Ga", 0.0, 0.5, 0.1132], ["Ga", 0.1667, 0.8333, 0.1132], ["Ga", 0.0, 0.0, 0.1132], ["Ga", 0.1667, 0.3333, 0.1132], ["Ga", 0.3333, 0.6667, 0.1132], ["Ga", 0.3333, 0.1667, 0.1132], ["Ga", 0.5, 0.5, 0.1132], ["Ga", 0.6667, 0.8333, 0.1132], ["Ga", 0.5, 0.0, 0.1132], ["Ga", 0.6667, 0.3333, 0.1132], ["Ga", 0.8333, 0.6667, 0.1132], ["Ga", 0.8333, 0.1667, 0.1132], ["N", 0.1667, 0.6667, 0.1272], ["N", 0.3333, 1.0, 0.1272], ["N", 0.1667, 0.1667, 0.1272], ["N", 0.3333, 0.5, 0.1272], ["N", 0.5, 0.8333, 0.1272], ["N", 0.5, 0.3333, 0.1272], ["N", 0.6667, 0.6667, 0.1272], ["N", 0.8333, 1.0, 0.1272], ["N", 0.6667, 0.1667, 0.1272], ["N", 0.8333, 0.5, 0.1272], ["N", 0.0, 0.8333, 0.1272], ["N", 1.0, 0.3333, 0.1272], ["Ga", 0.1667, 0.6667, 0.1698], ["Ga", 0.3333, 1.0, 0.1698], ["Ga", 0.1667, 0.1667, 0.1698], ["Ga", 0.3333, 0.5, 0.1698], ["Ga", 0.5, 0.8333, 0.1698], ["Ga", 0.5, 0.3333, 0.1698], ["Ga", 0.6667, 0.6667, 0.1698], ["Ga", 0.8333, 1.0, 0.1698], ["Ga", 0.6667, 0.1667, 0.1698], ["Ga", 0.8333, 0.5, 0.1698], ["Ga", 0.0, 0.8333, 0.1698], ["Ga", 1.0, 0.3333, 0.1698], ["N", 0.0, 0.5, 0.1838], ["N", 0.1667, 0.8333, 0.1838], ["N", 0.0, 0.0, 0.1838], ["N", 0.1667, 0.3333, 0.1838], ["N", 0.3333, 0.6667, 0.1838], ["N", 0.3333, 0.1667, 0.1838], ["N", 0.5, 0.5, 0.1838], ["N", 0.6667, 0.8333, 0.1838], ["N", 0.5, 0.0, 0.1838], ["N", 0.6667, 0.3333, 0.1838], ["N", 0.8333, 0.6667, 0.1838], ["N", 0.8333, 0.1667, 0.1838], ["Ga", 0.0, 0.5, 0.2264], ["Ga", 0.1667, 0.8333, 0.2264], ["Ga", 0.0, 0.0, 0.2264], ["Ga", 0.1667, 0.3333, 0.2264], ["Ga", 0.3333, 0.6667, 0.2264], ["Ga", 0.3333, 0.1667, 0.2264], ["Ga", 0.5, 0.5, 0.2264], ["Ga", 0.6667, 0.8333, 0.2264], ["Ga", 0.5, 0.0, 0.2264], ["Ga", 0.6667, 0.3333, 0.2264], ["Ga", 0.8333, 0.6667, 0.2264], ["Ga", 0.8333, 0.1667, 0.2264], ["N", 0.1667, 0.6667, 0.2404], ["N", 0.3333, 1.0, 0.2404], ["N", 0.1667, 0.1667, 0.2404], ["N", 0.3333, 0.5, 0.2404], ["N", 0.5, 0.8333, 0.2404], ["N", 0.5, 0.3333, 0.2404], ["N", 0.6667, 0.6667, 0.2404], ["N", 0.8333, 1.0, 0.2404], ["N", 0.6667, 0.1667, 0.2404], ["N", 0.8333, 0.5, 0.2404], ["N", 0.0, 0.8333, 0.2404], ["N", 1.0, 0.3333, 0.2404], ["H", 0.3333, 1.0, 0.2626], ["H", 0.1667, 0.1667, 0.2626], ["H", 0.3333, 0.5, 0.2626], ["H", 0.5, 0.8333, 0.2626], ["H", 0.6667, 0.6667, 0.2626], ["H", 0.6667, 0.1667, 0.2626], ["H", 0.8333, 0.5, 0.2626], ["H", 0.0, 0.8333, 0.2626], ["H", 1.0, 0.3333, 0.2626], ["O", 0.1676, 0.2292, 0.7992], ["O", 0.6073, 0.7795, 0.8662], ["Ga", 0.0981, 0.1643, 0.9341], ["Ga", 0.7347, 0.0502, 0.7791], ["O", 0.6696, 0.9988, 0.9725], ["O", 0.4999, 0.6928, 0.7033], ["O", 0.7258, 0.3526, 0.8541], ["O", 0.9998, 0.461, 0.9601], ["Si", 0.9631, 0.9284, 0.746], ["Ga", 0.24, 0.8253, 0.9156], ["O", 0.9152, 0.3758, 0.6444], ["O", 0.0507, 0.5894, 0.6735], ["O", 0.496, 0.3287, 0.8762], ["O", 0.563, 0.9124, 0.769], ["O", 0.6902, 0.3647, 0.7794], ["Si", 0.662, 0.4239, 0.8754], ["O", 0.7136, 0.3576, 0.9636], ["O", 0.8552, 0.6839, 0.6523], ["Si", 0.6108, 0.8025, 0.8319], ["O", 0.3494, 0.1603, 0.9611], ["Si", 0.6312, 0.4008, 0.6989], ["O", 0.7448, 0.1854, 0.7544], ["Si", 0.4382, 0.9474, 0.7726], ["O", 0.9762, 0.8179, 0.9119], ["O", 0.4029, 0.8138, 0.9203], ["O", 1.0, 0.9833, 0.6536], ["Si", 0.0452, 0.1335, 0.6715], ["O", 0.8433, 0.8684, 0.7705], ["O", 0.6518, 0.9809, 0.9164], ["O", 0.3839, 0.6958, 0.6514], ["O", 0.9887, 0.1063, 0.8424], ["O", 0.683, 0.7255, 0.8147], ["O", 0.8573, 0.8429, 0.7155], ["Si", 0.1557, 0.7522, 0.6745], ["O", 0.6677, 0.8354, 0.6591], ["Si", 0.132, 0.4519, 0.9479], ["O", 0.0873, 0.2561, 0.6484], ["Si", 0.6351, 0.2394, 0.7561], ["Si", 0.803, 0.1153, 0.9084], ["O", 0.7394, 0.4486, 0.9084], ["Si", 0.5482, 0.9095, 0.9434], ["O", 0.1249, 0.4169, 0.9142], ["Si", 0.9142, 0.4314, 0.677], ["O", 0.2248, 0.3478, 0.8532], ["O", 0.9118, 0.499, 0.8123], ["O", 0.1887, 0.6934, 0.8332], ["Ga", 0.4589, 0.9952, 0.6811], ["O", 0.346, 0.062, 0.701], ["Ga", 0.3236, 0.1757, 0.8816], ["O", 0.6113, 0.9895, 0.6955], ["O", 0.8233, 0.6328, 0.7799], ["O", 0.9081, 0.1152, 0.789], ["Ga", 0.3516, 0.7176, 0.7215], ["O", 0.8094, 0.2547, 0.9217], ["O", 0.8765, 0.7088, 0.963], ["Ga", 0.448, 0.7498, 0.8852], ["Ga", 0.2624, 0.4254, 0.8901], ["Ga", 0.8024, 0.6817, 0.9008], ["O", 0.4733, 0.3235, 0.6851], ["Si", 0.3246, 0.181, 0.6818], ["O", 0.554, 0.2014, 0.9221], ["Si", 0.0377, 0.4418, 0.7375], ["O", 0.2794, 0.5941, 0.8721], ["O", 0.3326, 0.8539, 0.7451], ["O", 0.8914, 0.0786, 0.6874], ["O", 0.7416, 0.0837, 0.6442], ["O", 0.5431, 0.7617, 0.9565], ["Ga", 0.926, 0.8189, 0.6785], ["Si", 0.1576, 0.2029, 0.8358], ["Si", 0.0549, 0.2019, 0.7734], ["O", 0.9518, 0.3744, 0.7065], ["O", 0.0842, 0.82, 0.6955], ["Si", 0.1453, 0.6125, 0.8647], ["O", 0.712, 0.9751, 0.8237], ["Si", 0.0039, 0.8348, 0.9464], ["O", 0.1309, 0.3055, 0.962], ["O", 0.4931, 0.0763, 0.6468], ["O", 0.6154, 0.3017, 0.7259], ["Si", 0.4139, 0.098, 0.9389], ["O", 0.8541, 0.2479, 0.8257], ["O", 0.3087, 0.8078, 0.6915], ["O", 0.1759, 0.1663, 0.6936], ["O", 0.123, 0.6987, 0.8905], ["O", 0.7966, 0.1164, 0.8735], ["O", 0.0704, 0.3385, 0.7566], ["O", 0.2911, 0.1492, 0.6483], ["O", 0.4969, 0.5004, 0.9599], ["Si", 0.7345, 0.7117, 0.783], ["O", 0.4129, 0.8758, 0.8618], ["Si", 0.8726, 0.3914, 0.8392], ["O", 0.0431, 0.097, 0.7463], ["Si", 0.713, 0.3205, 0.9304], ["O", 0.1499, 0.8276, 0.954], ["O", 0.4541, 0.9882, 0.9575], ["Si", 0.354, 0.8096, 0.8303], ["O", 0.9255, 0.094, 0.9203], ["O", 0.0397, 0.9937, 0.9588], ["O", 0.4561, 0.7498, 0.8185], ["O", 0.0026, 0.4644, 0.8613], ["O", 0.5207, 0.5591, 0.6528], ["Ga", 0.2189, 0.9165, 0.7263], ["Si", 0.8462, 0.1111, 0.8411], ["O", 0.3077, 0.021, 0.9108], ["Si", 0.8469, 0.4999, 0.7815], ["O", 0.2701, 0.5849, 0.9612], ["Si", 0.5106, 0.6868, 0.6662], ["O", 0.2408, 0.2437, 0.9076], ["O", 0.4816, 0.1077, 0.7648], ["O", 0.9487, 0.5008, 0.7553], ["O", 0.0832, 0.8891, 0.7506], ["O", 0.6052, 0.652, 0.76], ["O", 0.3618, 0.9117, 0.8035], ["O", 0.4302, 0.5763, 0.909], ["O", 0.2019, 0.838, 0.6456], ["O", 0.7318, 0.5888, 0.8674], ["Ga", 0.6583, 0.6886, 0.7232], ["O", 0.7552, 0.4051, 0.6788], ["Si", 0.5339, 0.6229, 0.9369], ["Si", 0.7334, 0.0063, 0.6735], ["O", 0.1903, 0.5675, 0.7281], ["O", 0.6896, 0.703, 0.9248], ["O", 0.6814, 0.5611, 0.7049], ["O", 0.2317, 0.1157, 0.8472]]}, "structure_after_r2scan": {"lattice_angstrom": [[9.567, 5.524, 0.0], [-9.567, 5.524, 0.0], [0.0, 0.0, 45.884]], "sites_fractional": [["Ga", 0.9959, 0.4891, 0.6113], ["Ga", 0.1719, 0.8346, 0.6078], ["Ga", 0.0074, 0.0001, 0.6113], ["Ga", 0.1614, 0.3235, 0.6116], ["Ga", 0.3381, 0.6695, 0.612], ["Ga", 0.3366, 0.1632, 0.6111], ["Ga", 0.5038, 0.5089, 0.6141], ["Ga", 0.6744, 0.8439, 0.6114], ["Ga", 0.5067, 0.0116, 0.612], ["Ga", 0.6717, 0.3365, 0.6073], ["Ga", 0.8381, 0.6746, 0.6136], ["Ga", 0.8389, 0.1757, 0.6121], ["N", 0.1662, 0.6596, 0.5984], ["N", 0.3376, 0.0019, 0.5954], ["N", 0.1704, 0.1647, 0.5966], ["N", 0.3318, 0.4969, 0.5994], ["N", 0.5056, 0.841, 0.5985], ["N", 0.5039, 0.3401, 0.5998], ["N", 0.6701, 0.6733, 0.5985], ["N", 0.842, 0.0041, 0.598], ["N", 0.6725, 0.1739, 0.5958], ["N", 0.8364, 0.507, 0.5982], ["N", 0.0032, 0.8344, 0.597], ["N", 0.0037, 0.3313, 0.5954], ["Ga", 0.1666, 0.6647, 0.5552], ["Ga", 0.3344, 0.0009, 0.5541], ["Ga", 0.1665, 0.1662, 0.5548], ["Ga", 0.3325, 0.4988, 0.5559], ["Ga", 0.5011, 0.835, 0.5554], ["Ga", 0.4996, 0.3344, 0.5553], ["Ga", 0.6674, 0.6677, 0.5556], ["Ga", 0.8348, 0.0006, 0.5553], ["Ga", 0.6673, 0.1667, 0.5541], ["Ga", 0.8347, 0.5022, 0.5549], ["Ga", 0.9997, 0.8337, 0.5547], ["Ga", 0.0003, 0.3324, 0.5542], ["N", 0.0, 0.5, 0.5409], ["N", 0.1667, 0.8333, 0.5409], ["N", 0.0, 0.0, 0.5409], ["N", 0.1667, 0.3333, 0.5409], ["N", 0.3333, 0.6667, 0.5409], ["N", 0.3333, 0.1667, 0.5409], ["N", 0.5, 0.5, 0.5409], ["N", 0.6667, 0.8333, 0.5409], ["N", 0.5, 0.0, 0.5409], ["N", 0.6667, 0.3333, 0.5409], ["N", 0.8333, 0.6667, 0.5409], ["N", 0.8333, 0.1667, 0.5409], ["Ga", 0.0, 0.5, 0.4983], ["Ga", 0.1667, 0.8333, 0.4983], ["Ga", 0.0, 0.0, 0.4983], ["Ga", 0.1667, 0.3333, 0.4983], ["Ga", 0.3333, 0.6667, 0.4983], ["Ga", 0.3333, 0.1667, 0.4983], ["Ga", 0.5, 0.5, 0.4983], ["Ga", 0.6667, 0.8333, 0.4983], ["Ga", 0.5, 0.0, 0.4983], ["Ga", 0.6667, 0.3333, 0.4983], ["Ga", 0.8333, 0.6667, 0.4983], ["Ga", 0.8333, 0.1667, 0.4983], ["N", 0.1667, 0.6667, 0.4843], ["N", 0.3333, 1.0, 0.4843], ["N", 0.1667, 0.1667, 0.4843], ["N", 0.3333, 0.5, 0.4843], ["N", 0.5, 0.8333, 0.4843], ["N", 0.5, 0.3333, 0.4843], ["N", 0.6667, 0.6667, 0.4843], ["N", 0.8333, 1.0, 0.4843], ["N", 0.6667, 0.1667, 0.4843], ["N", 0.8333, 0.5, 0.4843], ["N", 0.0, 0.8333, 0.4843], ["N", 1.0, 0.3333, 0.4843], ["Ga", 0.1667, 0.6667, 0.4417], ["Ga", 0.3333, 1.0, 0.4417], ["Ga", 0.1667, 0.1667, 0.4417], ["Ga", 0.3333, 0.5, 0.4417], ["Ga", 0.5, 0.8333, 0.4417], ["Ga", 0.5, 0.3333, 0.4417], ["Ga", 0.6667, 0.6667, 0.4417], ["Ga", 0.8333, 1.0, 0.4417], ["Ga", 0.6667, 0.1667, 0.4417], ["Ga", 0.8333, 0.5, 0.4417], ["Ga", 0.0, 0.8333, 0.4417], ["Ga", 1.0, 0.3333, 0.4417], ["N", 0.0, 0.5, 0.4277], ["N", 0.1667, 0.8333, 0.4277], ["N", 0.0, 0.0, 0.4277], ["N", 0.1667, 0.3333, 0.4277], ["N", 0.3333, 0.6667, 0.4277], ["N", 0.3333, 0.1667, 0.4277], ["N", 0.5, 0.5, 0.4277], ["N", 0.6667, 0.8333, 0.4277], ["N", 0.5, 0.0, 0.4277], ["N", 0.6667, 0.3333, 0.4277], ["N", 0.8333, 0.6667, 0.4277], ["N", 0.8333, 0.1667, 0.4277], ["Ga", 0.0, 0.5, 0.3851], ["Ga", 0.1667, 0.8333, 0.3851], ["Ga", 0.0, 0.0, 0.3851], ["Ga", 0.1667, 0.3333, 0.3851], ["Ga", 0.3333, 0.6667, 0.3851], ["Ga", 0.3333, 0.1667, 0.3851], ["Ga", 0.5, 0.5, 0.3851], ["Ga", 0.6667, 0.8333, 0.3851], ["Ga", 0.5, 0.0, 0.3851], ["Ga", 0.6667, 0.3333, 0.3851], ["Ga", 0.8333, 0.6667, 0.3851], ["Ga", 0.8333, 0.1667, 0.3851], ["N", 0.1667, 0.6667, 0.3711], ["N", 0.3333, 1.0, 0.3711], ["N", 0.1667, 0.1667, 0.3711], ["N", 0.3333, 0.5, 0.3711], ["N", 0.5, 0.8333, 0.3711], ["N", 0.5, 0.3333, 0.3711], ["N", 0.6667, 0.6667, 0.3711], ["N", 0.8333, 1.0, 0.3711], ["N", 0.6667, 0.1667, 0.3711], ["N", 0.8333, 0.5, 0.3711], ["N", 0.0, 0.8333, 0.3711], ["N", 1.0, 0.3333, 0.3711], ["H", 0.3333, 1.0, 0.3489], ["H", 0.1667, 0.1667, 0.3489], ["H", 0.3333, 0.5, 0.3489], ["H", 0.5, 0.8333, 0.3489], ["H", 0.6667, 0.6667, 0.3489], ["H", 0.6667, 0.1667, 0.3489], ["H", 0.8333, 0.5, 0.3489], ["H", 0.0, 0.8333, 0.3489], ["H", 1.0, 0.3333, 0.3489], ["Ga", 0.9912, 0.4941, 0.9991], ["Ga", 0.1665, 0.8308, 0.9989], ["Ga", 0.0044, 0.0002, 0.0008], ["Ga", 0.1603, 0.3279, 0.0023], ["Ga", 0.3213, 0.6533, 0.9988], ["Ga", 0.3367, 0.1682, 0.0008], ["Ga", 0.4976, 0.5008, 0.9991], ["Ga", 0.6555, 0.839, 0.9968], ["Ga", 0.5013, 0.0007, 0.0006], ["Ga", 0.6685, 0.3392, 0.0014], ["Ga", 0.8339, 0.6716, 0.0009], ["Ga", 0.8151, 0.151, 0.0006], ["N", 0.1601, 0.6633, 0.0132], ["N", 0.3312, 0.9974, 0.0135], ["N", 0.1688, 0.1659, 0.0142], ["N", 0.329, 0.494, 0.0147], ["N", 0.4859, 0.8252, 0.0136], ["N", 0.5008, 0.3369, 0.0141], ["N", 0.6645, 0.6729, 0.0123], ["N", 0.8349, 0.9951, 0.0134], ["N", 0.6615, 0.1688, 0.0152], ["N", 0.8341, 0.5056, 0.0147], ["N", 0.0058, 0.8367, 0.0147], ["N", 0.9878, 0.3231, 0.0139], ["Ga", 0.1661, 0.6666, 0.0558], ["Ga", 0.3326, 0.9989, 0.0562], ["Ga", 0.1671, 0.1665, 0.0568], ["Ga", 0.3335, 0.4999, 0.0566], ["Ga", 0.4979, 0.8316, 0.056], ["Ga", 0.5004, 0.3345, 0.0564], ["Ga", 0.6662, 0.6681, 0.0554], ["Ga", 0.8334, 0.9988, 0.0562], ["Ga", 0.666, 0.1671, 0.0572], ["Ga", 0.8343, 0.5012, 0.0567], ["Ga", 0.0014, 0.8338, 0.0567], ["Ga", 0.9977, 0.332, 0.0563], ["N", 0.0, 0.5, 0.0706], ["N", 0.1667, 0.8333, 0.0706], ["N", 0.0, 0.0, 0.0706], ["N", 0.1667, 0.3333, 0.0706], ["N", 0.3333, 0.6667, 0.0706], ["N", 0.3333, 0.1667, 0.0706], ["N", 0.5, 0.5, 0.0706], ["N", 0.6667, 0.8333, 0.0706], ["N", 0.5, 0.0, 0.0706], ["N", 0.6667, 0.3333, 0.0706], ["N", 0.8333, 0.6667, 0.0706], ["N", 0.8333, 0.1667, 0.0706], ["Ga", 0.0, 0.5, 0.1132], ["Ga", 0.1667, 0.8333, 0.1132], ["Ga", 0.0, 0.0, 0.1132], ["Ga", 0.1667, 0.3333, 0.1132], ["Ga", 0.3333, 0.6667, 0.1132], ["Ga", 0.3333, 0.1667, 0.1132], ["Ga", 0.5, 0.5, 0.1132], ["Ga", 0.6667, 0.8333, 0.1132], ["Ga", 0.5, 0.0, 0.1132], ["Ga", 0.6667, 0.3333, 0.1132], ["Ga", 0.8333, 0.6667, 0.1132], ["Ga", 0.8333, 0.1667, 0.1132], ["N", 0.1667, 0.6667, 0.1272], ["N", 0.3333, 1.0, 0.1272], ["N", 0.1667, 0.1667, 0.1272], ["N", 0.3333, 0.5, 0.1272], ["N", 0.5, 0.8333, 0.1272], ["N", 0.5, 0.3333, 0.1272], ["N", 0.6667, 0.6667, 0.1272], ["N", 0.8333, 1.0, 0.1272], ["N", 0.6667, 0.1667, 0.1272], ["N", 0.8333, 0.5, 0.1272], ["N", 0.0, 0.8333, 0.1272], ["N", 1.0, 0.3333, 0.1272], ["Ga", 0.1667, 0.6667, 0.1698], ["Ga", 0.3333, 1.0, 0.1698], ["Ga", 0.1667, 0.1667, 0.1698], ["Ga", 0.3333, 0.5, 0.1698], ["Ga", 0.5, 0.8333, 0.1698], ["Ga", 0.5, 0.3333, 0.1698], ["Ga", 0.6667, 0.6667, 0.1698], ["Ga", 0.8333, 1.0, 0.1698], ["Ga", 0.6667, 0.1667, 0.1698], ["Ga", 0.8333, 0.5, 0.1698], ["Ga", 0.0, 0.8333, 0.1698], ["Ga", 1.0, 0.3333, 0.1698], ["N", 0.0, 0.5, 0.1838], ["N", 0.1667, 0.8333, 0.1838], ["N", 0.0, 0.0, 0.1838], ["N", 0.1667, 0.3333, 0.1838], ["N", 0.3333, 0.6667, 0.1838], ["N", 0.3333, 0.1667, 0.1838], ["N", 0.5, 0.5, 0.1838], ["N", 0.6667, 0.8333, 0.1838], ["N", 0.5, 0.0, 0.1838], ["N", 0.6667, 0.3333, 0.1838], ["N", 0.8333, 0.6667, 0.1838], ["N", 0.8333, 0.1667, 0.1838], ["Ga", 0.0, 0.5, 0.2264], ["Ga", 0.1667, 0.8333, 0.2264], ["Ga", 0.0, 0.0, 0.2264], ["Ga", 0.1667, 0.3333, 0.2264], ["Ga", 0.3333, 0.6667, 0.2264], ["Ga", 0.3333, 0.1667, 0.2264], ["Ga", 0.5, 0.5, 0.2264], ["Ga", 0.6667, 0.8333, 0.2264], ["Ga", 0.5, 0.0, 0.2264], ["Ga", 0.6667, 0.3333, 0.2264], ["Ga", 0.8333, 0.6667, 0.2264], ["Ga", 0.8333, 0.1667, 0.2264], ["N", 0.1667, 0.6667, 0.2404], ["N", 0.3333, 1.0, 0.2404], ["N", 0.1667, 0.1667, 0.2404], ["N", 0.3333, 0.5, 0.2404], ["N", 0.5, 0.8333, 0.2404], ["N", 0.5, 0.3333, 0.2404], ["N", 0.6667, 0.6667, 0.2404], ["N", 0.8333, 1.0, 0.2404], ["N", 0.6667, 0.1667, 0.2404], ["N", 0.8333, 0.5, 0.2404], ["N", 0.0, 0.8333, 0.2404], ["N", 1.0, 0.3333, 0.2404], ["H", 0.3333, 1.0, 0.2626], ["H", 0.1667, 0.1667, 0.2626], ["H", 0.3333, 0.5, 0.2626], ["H", 0.5, 0.8333, 0.2626], ["H", 0.6667, 0.6667, 0.2626], ["H", 0.6667, 0.1667, 0.2626], ["H", 0.8333, 0.5, 0.2626], ["H", 0.0, 0.8333, 0.2626], ["H", 1.0, 0.3333, 0.2626], ["O", 0.1667, 0.2409, 0.7991], ["O", 0.6064, 0.7889, 0.8667], ["Ga", 0.0983, 0.1704, 0.934], ["Ga", 0.7313, 0.0529, 0.7811], ["O", 0.6707, 0.0027, 0.9725], ["O", 0.4959, 0.6934, 0.7034], ["O", 0.7227, 0.3612, 0.8538], ["O", 0.9985, 0.4654, 0.9603], ["Si", 0.9576, 0.9385, 0.746], ["Ga", 0.2396, 0.834, 0.9163], ["O", 0.9132, 0.3767, 0.6443], ["O", 0.0477, 0.5943, 0.6725], ["O", 0.4969, 0.3419, 0.8773], ["O", 0.5605, 0.9194, 0.7684], ["O", 0.6802, 0.3807, 0.7754], ["Si", 0.6632, 0.4338, 0.8759], ["O", 0.7103, 0.3588, 0.9634], ["O", 0.848, 0.6894, 0.6528], ["Si", 0.6089, 0.8111, 0.8325], ["O", 0.3535, 0.1682, 0.9612], ["Si", 0.6311, 0.4009, 0.6992], ["O", 0.7459, 0.1956, 0.7586], ["Si", 0.4365, 0.9549, 0.7724], ["O", 0.9775, 0.8315, 0.912], ["O", 0.4023, 0.822, 0.9207], ["O", 0.0012, 0.9866, 0.6541], ["Si", 0.0433, 0.1364, 0.6716], ["O", 0.8359, 0.8784, 0.7702], ["O", 0.652, 0.9846, 0.9164], ["O", 0.3806, 0.6962, 0.6515], ["O", 0.9912, 0.1166, 0.843], ["O", 0.6802, 0.7347, 0.8148], ["O", 0.8543, 0.8477, 0.7156], ["Si", 0.154, 0.7567, 0.675], ["O", 0.6641, 0.8376, 0.6596], ["Si", 0.1305, 0.4565, 0.9479], ["O", 0.0863, 0.259, 0.6486], ["Si", 0.6333, 0.2442, 0.7555], ["Si", 0.8028, 0.119, 0.9084], ["O", 0.7414, 0.4539, 0.9085], ["Si", 0.5494, 0.9158, 0.9437], ["O", 0.1231, 0.4229, 0.9142], ["Si", 0.9104, 0.4367, 0.6764], ["O", 0.2255, 0.3598, 0.8531], ["O", 0.9001, 0.5012, 0.8108], ["O", 0.189, 0.7088, 0.8336], ["Ga", 0.4573, 0.001, 0.6817], ["O", 0.3416, 0.0647, 0.7012], ["Ga", 0.3257, 0.1873, 0.8818], ["O", 0.6093, 0.9932, 0.6957], ["O", 0.822, 0.6464, 0.7796], ["O", 0.9072, 0.1222, 0.7904], ["Ga", 0.3484, 0.7222, 0.7218], ["O", 0.8099, 0.2581, 0.922], ["O", 0.8771, 0.7166, 0.963], ["Ga", 0.4466, 0.7599, 0.8855], ["Ga", 0.2619, 0.4357, 0.89], ["Ga", 0.8046, 0.6973, 0.9005], ["O", 0.4691, 0.3305, 0.6878], ["Si", 0.3231, 0.1873, 0.6826], ["O", 0.5551, 0.2054, 0.9214], ["Si", 0.0319, 0.4496, 0.7375], ["O", 0.2765, 0.6047, 0.8723], ["O", 0.3268, 0.8581, 0.7454], ["O", 0.8892, 0.0815, 0.6875], ["O", 0.7394, 0.0843, 0.6442], ["O", 0.5411, 0.7661, 0.9567], ["Ga", 0.9256, 0.8228, 0.6792], ["Si", 0.1596, 0.2145, 0.8358], ["Si", 0.0511, 0.2116, 0.7739], ["O", 0.9446, 0.3813, 0.7065], ["O", 0.0805, 0.8191, 0.6969], ["Si", 0.1436, 0.6254, 0.8649], ["O", 0.7109, 0.9841, 0.8241], ["Si", 0.0047, 0.8431, 0.9466], ["O", 0.1295, 0.3101, 0.962], ["O", 0.4921, 0.0788, 0.6471], ["O", 0.6229, 0.2884, 0.7224], ["Si", 0.4163, 0.1052, 0.9388], ["O", 0.8557, 0.258, 0.8264], ["O", 0.3081, 0.8118, 0.6913], ["O", 0.1727, 0.1692, 0.6941], ["O", 0.1219, 0.7101, 0.891], ["O", 0.7961, 0.1214, 0.8736], ["O", 0.0631, 0.3477, 0.7573], ["O", 0.2965, 0.1628, 0.6489], ["O", 0.4951, 0.5056, 0.9597], ["Si", 0.7295, 0.7213, 0.783], ["O", 0.4148, 0.8891, 0.8622], ["Si", 0.8693, 0.4011, 0.8387], ["O", 0.0352, 0.1069, 0.7463], ["Si", 0.7136, 0.3249, 0.9301], ["O", 0.1494, 0.8333, 0.9543], ["O", 0.4565, 0.9962, 0.9577], ["Si", 0.3548, 0.8226, 0.8308], ["O", 0.9253, 0.0973, 0.9203], ["O", 0.0419, 0.0014, 0.9593], ["O", 0.4544, 0.7598, 0.8192], ["O", 0.9997, 0.4795, 0.8605], ["O", 0.5196, 0.5614, 0.6532], ["Ga", 0.2139, 0.9227, 0.7272], ["Si", 0.8487, 0.1212, 0.8412], ["O", 0.307, 0.0289, 0.9112], ["Si", 0.8393, 0.5095, 0.78], ["O", 0.2687, 0.5887, 0.9614], ["Si", 0.5074, 0.6882, 0.6665], ["O", 0.2406, 0.2523, 0.9076], ["O", 0.4782, 0.1139, 0.7637], ["O", 0.9448, 0.513, 0.7543], ["O", 0.08, 0.9024, 0.7511], ["O", 0.5992, 0.6603, 0.7602], ["O", 0.3645, 0.9242, 0.8036], ["O", 0.4289, 0.5848, 0.9088], ["O", 0.1942, 0.8462, 0.6465], ["O", 0.7342, 0.5988, 0.8679], ["Ga", 0.6541, 0.6886, 0.7235], ["O", 0.7513, 0.4131, 0.6764], ["Si", 0.5321, 0.6286, 0.9369], ["Si", 0.7306, 0.0085, 0.6738], ["O", 0.1859, 0.5715, 0.7272], ["O", 0.6886, 0.7091, 0.925], ["O", 0.6843, 0.5581, 0.7089], ["O", 0.2352, 0.1288, 0.8472]]}, "definitions": "The barrier for holes is the channel's valence edge less the insulator's, and that for electrons is the insulator's conduction edge less the channel's. By our own rule, the glass's valence edge passes over one filled level for every 20 anions, which in oxides usually puts it 0.2 to 0.7 eV under the highest, and with nitrogen can put it further. Its conduction edge passes over up to as many empty levels that are spread over fewer than ten atoms.", "run_times": ["r²SCAN and HSE06 on the channel's crystal (4 atoms): 11 s on 16 vCPUs (Intel Xeon).", "melt, quench and vibrations of the glass with PET-MAD, 6 runs (114 atoms): 1,283 to 2,801 s each on 4 vCPUs (AMD EPYC, Intel Xeon).", "r²SCAN relaxation of the glass in the DFT code, 6 runs (114 atoms): 145 to 784 s each on 16 vCPUs (AMD EPYC, Intel Xeon).", "levels of the glass in the DFT code, once with HSE06 and twice with dielectric-dependent PBE0, 6 runs (114 atoms): 273 to 791 s each on 16 vCPUs (AMD EPYC, Intel Xeon).", "melt and quench of the insulator on the channel with PET-MAD, 10 runs (291 atoms): 973 to 1,853 s each on 16 vCPUs (AMD EPYC, Intel Xeon).", "r²SCAN relaxation of the stack in the DFT code, 10 runs (381 atoms): 405 to 937 s each on 16 vCPUs (AMD EPYC, Intel Xeon)."]}